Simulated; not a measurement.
{"formula": "Sc2Se3", "space_group": "R-3", "property": "dielectric response", "method": {"name": "r²SCAN perturbation theory, at 0 K", "program": "dft"}, "notes": ["In our tests on crystals that have gaps under 1.5 eV and no Pb or Bi, the electronic permittivity was up to 40% off.", "The indices and the reflectance, at normal incidence, hold well below the gap and above the vibrations, and the polarisability is by Clausius and Mossotti's relation. A single permittivity is a mean over directions, and the single index and the reflectance follow from the mean electronic permittivity. The principal indices are listed lowest first, and the birefringence is their spread.", "Tensors have x along a and y in the plane of a and b, and a Born tensor is that of the atom at its site's listed position, with a row for each direction of the field. An element's sites are numbered in the structure's order.", "The listed frequencies are harmonic, at Γ and transverse, with each degenerate set given once. Stability away from Γ wasn't calculated.", "The remaining notes are on the crystal's structure and ground state.", "The gap in r²SCAN is typically 20 to 30% too narrow, by our tests."], "caution": "Some of these results are doubtful; see the notes after them.", "structure": {"cell": {"a": 6.688, "c": 19.092}, "sites": [["Sc", "3a", 0, 0, 0], ["Sc", "3b", 0, 0, 0.5], ["Sc", "6c", 0, 0, 0.1778], ["Se", "18f", 0.0086, 0.3516, 0.7531]], "relaxed_in": "r²SCAN", "starting_structure": "a calculated one from the Open Quantum Materials Database"}, "values": {"static_permittivity": 20.5, "electronic_permittivity": 8.32, "ionic_permittivity": 12.2, "refractive_index": 2.88, "principal_refractive_indices": [2.808, 2.921, 2.921], "birefringence": 0.113, "reflectance_below_the_gap": 0.235, "electronic_polarisability_Å3_per_formula_unit": 20.9, "static_permittivity_tensor": [[20.9, 0, 0], [0, 20.9, 0], [0, 0, 19.7]], "electronic_permittivity_tensor": [[8.53, 0, 0], [0, 8.53, 0], [0, 0, 7.88]], "born_charges_e": [{"site": "Sc1", "mean": 4.84, "tensor": [[3.7, -0.03, 0], [0.03, 3.7, 0], [0, 0, 7.13]]}, {"site": "Sc2", "mean": 4.08, "tensor": [[4.85, -0.66, 0], [0.66, 4.85, 0], [0, 0, 2.54]]}, {"site": "Sc3", "mean": 3.5, "tensor": [[4.1, 0.36, 0], [-0.36, 4.1, 0], [0, 0, 2.3]]}, {"site": "Se", "mean": -2.65, "tensor": [[-2.56, -0.25, 0.59], [-0.25, -3.02, 0.83], [0.57, 0.88, -2.38]]}], "infrared_active_frequencies_cm-1": [98, 111, 120, 154, 186, 188, 202, 207, 246, 312], "permittivity_that_each_adds": [0.01, 0.58, 0.16, 1.68, 3.62, 0.24, 3.8, 2.0, 0.11, 0.0], "other_optical_frequencies_cm-1": [112, 116, 135, 159, 161, 194, 217, 238], "highest_polar_longitudinal_frequency_cm-1": 313}, "ground_state": {"method": "r²SCAN", "program": "dft", "energy_above_hull_meV_per_atom": 18, "magnetic_order": "none"}, "notes_on_the_results": {"notes": ["The k-mesh may be coarse for the vibrations. It wasn't refined further, since a small error in their forces would change the static permittivity by under 4%.", "Of the 12.2 that the ions add to the mean permittivity, 3.80 comes from the vibration at 202 cm⁻¹ (kinetic energy 50% Se and 50% Sc), 3.62 from that at 186 cm⁻¹ (69% Sc and 31% Se) and 2.00 from that at 207 cm⁻¹ (51% Se and 49% Sc). The lowest vibration that adds 0.1 or more is at 111 cm⁻¹ (50% Se and 50% Sc), and adds 0.58. The polar vibrations' mean frequency, weighted by what each adds and taken over inverse squares, is 179 cm⁻¹.", "The lowest optical vibration's kinetic energy is 70% Se and 30% Sc, and the highest one's 93% Sc.", "The structure's symmetry forbids piezoelectricity.", "The remaining notes are on the crystal's structure and ground state.", "The crystal lies 18 meV per atom above another structure of this formula, one from the Materials Project in space group Fddd."], "on_the_method": {"known_error": "In our tests against measurements, in r²SCAN, electronic permittivities over 5, in transition metals' compounds, were typically 16% too high (12 crystals), and static ones from 20 to 40 were 16% off (20, mostly measured at room temperature)."}}, "run_times": {"this_property": ["r²SCAN DFPT Γ-point phonons, permittivity and Born charges with their ground state (10 atoms, 4×4×4 k-mesh, further k-points of its own for the field's response): 54 s on 16 vCPUs (AMD EPYC)."]}}